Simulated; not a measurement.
{"formula": "LaTaRh2Sb2", "space_group": "Pmn2_1", "property": "Bader charges", "method": {"name": "r²SCAN, with Bader's analysis of the density", "program": "our DFT code", "known_error": "In our tests on over 100 crystals, our DFT code's and VASP's mean charges of an element differed by 0.01 e in the median, and by about 0.3 e at most, in perchlorates, where our DFT code's match a calculation with all the electrons."}, "notes": ["Sites are numbered by element in the order of the structure's list, and are given only where an element's atoms differ by 0.05 e or more.", "A Bader charge is not an oxidation state: in a salt it's usually smaller, and in an alloy it also counts how the atoms share the space.", "Our own script averages the atoms' charges, and gives any maximum of the density on a bond between two like atoms of a non-metal or metalloid to those atoms.", "The values leave out spin–orbit coupling."], "caution": "The crystal's structure or ground state is in some doubt; see the notes after the results.", "values": {"mean_charges_e": {"La": 1.46, "Ta": 1.47, "Rh": -1.11, "Sb": -0.35}, "charges_of_unlike_sites_e": {"Rh1": -1.15, "Rh2": -1.08, "Sb1": -0.51, "Sb2": -0.19}, "mean_basin_volumes_Å3": {"La": 22.2, "Ta": 16.1, "Rh": 21.6, "Sb": 27.2}}, "structure": {"cell": {"a": 4.483, "b": 9.324, "c": 6.5}, "sites": [["La", "2a", 0, 0.1174, 0], ["Ta", "2a", 0, 0.6126, 0.0055], ["Rh", "2a", 0, 0.3976, 0.2682], ["Rh", "2a", 0, 0.8266, 0.2218], ["Sb", "2a", 0, 0.1513, 0.4961], ["Sb", "2a", 0, 0.6183, 0.5191]], "relaxed_in": "r²SCAN", "starting_structure": "a calculated one from the Open Quantum Materials Database"}, "ground_state": {"method": "r²SCAN", "program": "our DFT code", "energy_above_hull_meV_per_atom": 54, "magnetic_order": "none"}, "notes_on_the_results": {"notes": ["The remaining notes are on the crystal's structure and ground state.", "Without spin–orbit coupling, a narrow gap in r²SCAN of a compound of Sb, Te, Hg or Tl can be too wide as well as too narrow."]}, "run_times": {"this_property": ["Our DFT code, r²SCAN single point with Bader charges (12 atoms, 140 k-points): 71 s on 4 vCPUs (AMD EPYC)."]}}